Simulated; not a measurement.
{"material": "amorphous Fe₅₂B₃₂Co₁₆", "nominal_atomic_percent": {"B": 32.0, "Co": 16.0, "Fe": 52.0}, "how_its_cells_were_made": "The learned potential PET-OMat-S 1.0 cooled 4 melts of about 100 atoms (starting temperature 2500 to 2800 K) at 69 to 77 K/ps, with its pressure corrected to DFT's, to 45% of their starting temperature, and then to 300 K in a few ps. VASP, in r²SCAN at one k-point, with collinear spin from a ferromagnetic start, then relaxed each glass's atoms and volume at 0 K. So fast a quench leaves more disorder than a real glass has, and the composition may really crystallise or unmix.", "cell": "Number 3 of 4. One cell's values scatter about the glass's.", "atoms_in_the_cell": {"B": 32, "Co": 16, "Fe": 52}, "structure": {"method": "A learned potential's quench, relaxed in r²SCAN by VASP.", "cubic_cell_side_angstrom": 9.84, "positions_angstrom": {"B": [[3.94, 4.41, 9.6], [0.41, 7.07, 2.15], [8.44, 8.84, 3.25], [2.14, 4.58, 2.81], [8.42, 1.52, 1.8], [8.07, 4.83, 2.56], [7.61, 2.31, 4.52], [0.48, 9.69, 9.52], [3.13, 5.57, 6.47], [7.85, 7.37, 7.19], [6.85, 8.29, 3.73], [5.65, 2.07, 8.87], [5.43, 8.81, 2.78], [7.98, 4.85, 9.13], [6.2, 8.67, 9.59], [0.24, 2.56, 7.86], [7.53, 3.27, 6.02], [5.8, 9.64, 1.25], [3.08, 0.81, 7.94], [1.57, 5.2, 5.9], [8.07, 9.21, 7.28], [6.04, 6.65, 7.14], [0.96, 5.65, 9.71], [7.59, 0.11, 0.79], [1.48, 1.71, 4.59], [9.65, 8.2, 7.2], [1.62, 8.45, 2.1], [6.77, 5.44, 3.59], [4.56, 3.85, 3.84], [2.74, 1.69, 1.48], [4.96, 5.85, 0.05], [2.97, 8.14, 0.24]], "Co": [[9.45, 6.63, 5.87], [9.22, 6.31, 8.37], [5.74, 4.7, 5.21], [7.17, 8.17, 1.67], [4.41, 0.75, 2.45], [3.4, 0.91, 4.87], [0.28, 4.83, 2.02], [1.89, 0.46, 3.07], [2.42, 6.56, 2.19], [4.33, 2.66, 0.84], [4.79, 7.66, 1.02], [2.16, 9.78, 0.78], [3.01, 2.78, 3.19], [5.45, 9.28, 4.86], [6.49, 5.69, 1.55], [3.5, 9.07, 6.54]], "Fe": [[0.92, 7.64, 0.24], [6.11, 8.7, 7.21], [4.38, 7.59, 8.4], [2.18, 3.91, 0.79], [6.05, 4.07, 9.48], [9.05, 1.42, 9.71], [1.16, 9.68, 5.6], [6.45, 1.78, 0.89], [5.24, 6.81, 3.42], [7.38, 5.13, 7.13], [0.68, 2.18, 1.74], [6.3, 3.41, 2.77], [7.27, 1.06, 6.15], [8.46, 8.57, 9.2], [9.73, 4.35, 6.77], [1.07, 3.66, 4.43], [8.06, 3.57, 0.96], [6.98, 0.64, 3.17], [3.57, 3.43, 5.83], [9.37, 0.84, 3.77], [3.78, 2.72, 8.4], [9.65, 0.51, 7.58], [5.78, 3.17, 7.08], [8.87, 3.04, 3.17], [9.45, 2.2, 5.73], [8.3, 8.79, 5.31], [6.97, 0.59, 8.59], [9.53, 9.4, 1.61], [0.54, 8.3, 3.83], [3.33, 8.43, 3.73], [4.65, 5.22, 7.76], [3.28, 5.38, 4.34], [1.67, 1.77, 9.21], [1.88, 1.92, 6.7], [6.93, 6.82, 5.27], [4.52, 7.02, 5.81], [4.25, 4.86, 1.94], [1.58, 6.58, 7.73], [6.7, 6.68, 9.1], [8.74, 6.29, 0.82], [4.39, 0.19, 9.43], [0.86, 5.95, 4.01], [5.43, 2.07, 4.66], [4.87, 1.03, 6.92], [0.03, 3.89, 9.43], [7.96, 2.89, 8.12], [1.87, 8.99, 8.17], [8.31, 4.65, 4.73], [2.93, 6.16, 9.71], [2.09, 7.37, 5.62], [2.1, 4.27, 8.01], [8.42, 6.77, 3.28]]}}, "density": {"method": "The volume that VASP's r²SCAN gave after the learned potential's quench.", "known_error": "Against 31 measured amorphous metals it was 3% high on average, and its root-mean-square error in a change was 9%.", "g_per_cm3": 7.31}}